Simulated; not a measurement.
{"formula": "KSb2", "space_group": "C2/m", "property": "band gap under pressure", "method": {"name": "r²SCAN+rVV10, from cells of slightly less and more volume with the shape and atoms relaxed, at 0 K", "program": "dft", "known_error": "In our tests of r²SCAN on nine mostly stiff crystals without moments, the gap's dE/d ln V was on average 1.0 eV from the measured one and its dE/dP 7 meV per GPa, though a soft crystal's error per GPa can be many times that."}, "notes": ["The slopes leave out spin–orbit coupling, which can change them."], "caution": "Some of these results are doubtful; see the notes after them.", "values": {"gap_slope_with_pressure_meV_per_GPa": 14.0, "gap_slope_with_log_volume_eV": -0.29, "least_direct_gap_slope_with_log_volume_eV": -1.33, "hydrostatic_bulk_modulus_GPa": 20.9}, "structure": {"cell": {"a": 14.058, "b": 4.257, "c": 7.056, "beta": 95}, "sites": [["K", "4i", 0.1325, 0, 0.1277], ["Sb", "4i", 0.1864, 0, 0.6307], ["Sb", "4i", 0.4471, 0, 0.3163]], "relaxed_in": "r²SCAN+rVV10", "starting_structure": "a calculated one from the Materials Project"}, "ground_state": {"method": "r²SCAN+rVV10", "program": "dft", "energy_above_hull_meV_per_atom": 0, "band_gap_eV": 0.48, "band_gap_with_spin_orbit_eV": 0.44, "magnetic_order": "none"}, "notes_on_the_results": {"notes": ["With 2% less and more volume (steps of 0.02 in ln V), and the shape and atoms relaxed, the pressure changes by +0.44 and −0.39 GPa, which is a bulk modulus of 20.9 GPa. Each 1% of volume changes a by 0.47%, b by 0.14% and c by 0.40%, and the angles too.", "The r²SCAN+rVV10 gap changes by +5 meV when squeezed and by −7 meV when stretched, so dE/d ln V is −0.29 eV and dE/dP is 14.0 meV per GPa.", "The least direct gap changes by +27 meV when squeezed and by −26 meV when stretched, so its dE/d ln V is −1.33 eV and its dE/dP is 63.9 meV per GPa.", "A slope of under 1 eV in the volume is within the method's error, so even its sign is unsure.", "The remaining notes are on the crystal's structure and ground state.", "Only estimates put some other structures of this formula higher, so one may still be lower. They rest partly on a stored DFT result in the DFT code's r²SCAN, shifted by a fit to the scale of the DFT code's r²SCAN+rVV10, and partly on a structure that a learned potential relaxed, and DFT didn't.", "In r²SCAN+rVV10, a gap as narrow as this crystal's is often half the real one, or less."]}, "run_times": {"this_property": ["r²SCAN+rVV10 relaxation in a fixed cell, 9 runs (6 atoms, 200 k-points): from 6 s (1 step) to 17 s (5 steps) on 16 vCPUs (AMD EPYC), summing to 1.9 min.", "r²SCAN+rVV10 single point with band energies, 3 runs (6 atoms): from 12 s to 15 s (both of those: 120 k-points, bands at 32 k-points) on 4 vCPUs (AMD EPYC), summing to 41 s.", "Together these used 33 vCPU-minutes."]}}